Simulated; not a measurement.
{"formula": "PuH2CP2O6", "space_group": "C2/m", "property": "electric field gradients and quadrupole couplings", "method": {"name": "r²SCAN+U (U = 1 eV on Pu)", "program": "dft", "known_error": "In our tests on 74 crystals, none a known magnet or with a U, 83 quadrupole couplings lay typically 10% from the measured ones, but small ones can be far off, and in four salts with nearly degenerate d orbitals Fe's Mössbauer splittings were mostly 1.6 to 3 times too large."}, "notes": ["The gradients are for atoms at rest. Vzz is the tensor's principal value of largest size. A coupling is the size of eQVzz/h, for the isotope's tabulated quadrupole moment Q (Stone, IAEA, INDC(NDS)-0833, 2021). A site's number counts its element's sites in the structure's order.", "Spin–orbit coupling is left out, which can move the gradients at and beside Pu. In our tests it moved some heavy elements' by next to nothing, and Bi's in Bi₂Se₃ by over half.", "Our tests had no ²H. Where water or a CH₃, NH₃ or NH₄ group turns, a measured coupling is an average, and can be far smaller.", "The remaining notes are on the crystal's structure and ground state.", "r²SCAN+U can choose the wrong magnetic order, or give one to a crystal that really has none."], "caution": "The crystal's structure or ground state is in some doubt; see the notes after the results.", "values": {"sites": {"Pu": {"Vzz_1e21_V_per_m2": null}, "H1": {"Vzz_1e21_V_per_m2": 2.64, "asymmetry": 0.02, "isotope": "2H", "quadrupole_coupling_size_MHz": 0.182, "highest_NQR_line_MHz": 0.137}, "H2": {"Vzz_1e21_V_per_m2": 2.65, "asymmetry": 0.02, "isotope": "2H", "quadrupole_coupling_size_MHz": 0.183, "highest_NQR_line_MHz": 0.139}, "C": {"Vzz_1e21_V_per_m2": 0.46, "asymmetry": 0.68}, "P": {"Vzz_1e21_V_per_m2": 2.79, "asymmetry": 0.37}, "O1": {"Vzz_1e21_V_per_m2": 7.24, "asymmetry": 0.53, "isotope": "17O", "quadrupole_coupling_size_MHz": 4.48, "highest_NQR_line_MHz": 1.28}, "O2": {"Vzz_1e21_V_per_m2": 8.42, "asymmetry": 0.16, "Vzz_axis": "towards a neighbouring P", "isotope": "17O", "quadrupole_coupling_size_MHz": 5.21, "highest_NQR_line_MHz": 1.55}, "O3": {"Vzz_1e21_V_per_m2": 7.5, "asymmetry": 0.37, "Vzz_axis": "towards a neighbouring P", "isotope": "17O", "quadrupole_coupling_size_MHz": 4.64, "highest_NQR_line_MHz": 1.36}}}, "structure": {"cell": {"a": 8.25, "b": 13.766, "c": 5.395, "beta": 113.78}, "sites": [["Pu", "4g", 0, 0.2305, 0], ["H", "4i", 0.094, 0, 0.7579], ["H", "4i", 0.318, 0, 0.985], ["C", "4i", 0.2296, 0, 0.7695], ["P", "8j", 0.2426, 0.3848, 0.3639], ["O", "8j", 0.0476, 0.3604, 0.2855], ["O", "8j", 0.1438, 0.1197, 0.3329], ["O", "8j", 0.2015, 0.1922, 0.7978]], "relaxed_in": "r²SCAN+U (U = 1 eV on Pu)", "starting_structure": "a calculated one from the Materials Project"}, "ground_state": {"method": "r²SCAN+U", "program": "dft", "energy_above_hull_meV_per_atom": 86, "magnetic_order": "ferromagnetic", "kind_of_order_is_decided_in_this_method": false}, "notes_on_the_results": {"notes": ["In 10²¹ V/m², Vzz comes out as +17.2 (asymmetry 0.74) at Pu. That isn't given as a value, since the f shell may be partly filled, and this calculation can't be relied on for which of its orbitals are filled.", "By Löwdin's projections, O1's p orbital along the axis of Vzz holds 1.53 electrons, and the two across it 1.72 each on average; O2's p orbital along the axis of Vzz holds 1.53 electrons, and the two across it 1.75 each on average; O3's p orbital along the axis of Vzz holds 1.54 electrons, and the two across it 1.74 each on average. These counts move charge from anions to cations, so they compare only between sites with like neighbours, and to about 0.03 electron. In our tests such counts followed large changes of a gradient, but not always those of about 10%.", "The gradients are those of the magnetic state, whose order, uneven filling of the orbitals or slight distortion can give a site a gradient or an asymmetry that the structure's symmetry forbids. Where it makes a site's atoms differ, the largest is given. Vzz runs from +8.11 to +8.42 at O2. An NQR line leaves out the hyperfine field of that order, which would split it.", "The remaining notes are on the crystal's structure and ground state.", "The ground state's moments on plutonium are the spins alone, without the orbital moments that spin–orbit coupling brings. The real moments on plutonium, and their order, may be quite different, or they may vanish.", "The magnetic order is undecided, since the lowest states are too close to rank with confidence.", "The gap depends on the order: in r²SCAN+U and on the same k-points, another state, with opposed spins and no net moment, has a gap that is 0.06 eV wider.", "An order of the f orbitals strains the crystal by up to 1.0% and shifts atoms by up to 0.06 Å, which is averaged out in the structure that is given.", "The electrons with a U may settle in several states, and this is the lowest that a search found in this cell. An order of f orbitals can distort a crystal far more here than it really does."]}, "run_times": {"this_property": ["r²SCAN+U single point with electric field gradients (24 atoms, 200 k-points, spin-polarised): 83 s on 16 vCPUs (AMD EPYC).", "r²SCAN+U single point (24 atoms, 200 k-points, spin-polarised): 1.8 min on 16 vCPUs (AMD EPYC).", "Together these used 51 vCPU-minutes."]}}